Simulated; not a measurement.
{"formula": "CaAu3Sb", "space_group": "P2_1/c", "property": "Bader charges", "method": {"name": "r²SCAN, with Bader's analysis of the density", "program": "our DFT code", "known_error": "In our tests on over 100 crystals, our DFT code's and VASP's mean charges of an element differed by 0.01 e in the median, and by about 0.3 e at most, in perchlorates, where our DFT code's match a calculation with all the electrons."}, "notes": ["A Bader charge is not an oxidation state: in a salt it's usually smaller, and in an alloy it also counts how the atoms share the space.", "Our own script averages the atoms' charges, and gives any maximum of the density on a bond between two like atoms of a non-metal or metalloid to those atoms.", "Electrons between the atoms, as in an electride, count as an atom's unless the density has a maximum there.", "The values leave out spin–orbit coupling."], "structure": {"cell": {"a": 7.478, "b": 7.594, "c": 8.496, "beta": 114.16}, "sites": [["Ca", "4e", 0.1937, 0.0445, 0.2246], ["Au", "4e", 0.0149, 0.6765, 0.0533], ["Au", "4e", 0.2168, 0.072, 0.8626], ["Au", "4e", 0.3937, 0.1366, 0.6257], ["Sb", "4e", 0.3697, 0.7414, 0.54]], "relaxed_in": "r²SCAN", "starting_structure": "a calculated one from the Alexandria database"}, "values": {"mean_charges_e": {"Ca": 1.44, "Au": -0.54, "Sb": 0.19}, "mean_basin_volumes_Å3": {"Ca": 13.0, "Au": 24.1, "Sb": 24.7}}, "ground_state": {"method": "r²SCAN", "program": "our DFT code", "energy_above_hull_meV_per_atom": 78, "magnetic_order": "none"}, "run_times": {"this_property": ["Our DFT code, r²SCAN single point with Bader charges (20 atoms, 210 k-points): 56 s on 16 vCPUs (Intel Xeon)."]}}